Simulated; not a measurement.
{"series": "F going under Ru(10-11)", "what_changes": "the coverage", "about": "These values are gathered from the members' own records, and the series may have further members that aren't given here. A pair of members is compared in the methods that have both. The methods disagree on it if two put it in opposite orders, each by more than any stated margin, and it's otherwise too close to tell if one is within that margin. Signs are counted likewise. A percentage is null where the mean size is within the margin. Agreement between methods doesn't show that they're right.", "quantities": [{"quantity": "the shallow state's energy over that on the face, in eV", "methods_and_checks": ["Plane-wave PAW DFT in VASP 6.6.1, with its usual datasets at 450 eV. rev-vdW-DF2 made the structures, from the proposals of the learned potential PET-MAD. RPBE, BEEF-vdW and r²SCAN+rVV10 are single points on those, with all lengths scaled to each one's own lattice. The face is an ideal one, in a small cell with no other defect, and energies are electronic unless they say otherwise. The shallow zone is the first 2 to 3 Å under the face, and the deep one the next as many. The values are for one atom going under, while any others stay on the face. Our check against measurements, mostly quoted ones, had only lone atoms in pure metals, with no halogen and only two on a lattice site. It added the interstitials' zero-point energies. For the deepest H's energy against the enthalpy of solution in the bulk, in 14 cases (H), rev-vdW-DF2 was off by a mean 0.11 eV (24% of their mean size), and by 21% in the changes between them, which met our mark. The first figure is 42% in RPBE, 52% in BEEF-vdW and 23% in r²SCAN+rVV10. For the face's state against the deepest, beside the enthalpy of segregation, in 15 cases (C, S, Si and H), rev-vdW-DF2 was off by a mean 0.29 eV (23% of their mean size), and by 56% in the changes between them, which missed our mark. The first figure is 25% in RPBE, 25% in BEEF-vdW and 30% in r²SCAN+rVV10. Those on a lattice site were off by 0.70 eV (50%) and 0.75 eV (79%), against measurements that we had marked beforehand as weak. For the barriers against measured ones, most of which are of diffusion in the bulk and were set beside the inner hop's, in 15 cases (C, H, N and O), rev-vdW-DF2 was off by a mean 0.24 eV (18% of their mean size), and by 34% in the changes between them, which missed our mark. The first figure is 17% in RPBE, 19% in BEEF-vdW and 19% in r²SCAN+rVV10."], "members": [{"member": "1.5 on each nm²", "note": "The deep state isn't the lowest that was found. A structure with one of the film's atoms moved by over 1.5 Å lies 0.44 eV lower, in rev-vdW-DF2 on the structures' mesh, and such structures weren't sought for themselves.", "rev-vdW-DF2": 6.65, "RPBE": 6.65, "BEEF-vdW": 6.5, "r²SCAN+rVV10": 6.74}, {"member": "4.5 on each nm²", "note": "The state on the face isn't the lowest that was found. A structure with a further guest on another site lies 0.04 eV lower, in rev-vdW-DF2 on the structures' mesh, and such structures weren't sought for themselves. The top before the shallow state has a minimum on its inner side that lies 0.12 eV under that side's state, so the barrier from there is that much higher.", "rev-vdW-DF2": 6.6, "RPBE": 6.51, "BEEF-vdW": 6.38, "r²SCAN+rVV10": 6.67}, {"member": "10.6 on each nm²", "note": "The shallow and deep states lie at nearly one depth, on either side of the zones' boundary. The top before the deep state has a minimum on its outer side that lies 0.20 eV under that side's state, so the barrier from there is that much higher.", "rev-vdW-DF2": 6.21, "RPBE": 6.11, "BEEF-vdW": 5.99, "r²SCAN+rVV10": 6.28}], "agreement": {"margin": 0.05, "all methods": {"on_each_member's_sign": {"agree": 3, "disagree": 0}, "on_each_pair's_order": {"agree": 2, "disagree": 0, "too_close_to_tell": 1}}, "RPBE against rev-vdW-DF2": {"on_each_member's_sign": {"agree": 3, "disagree": 0}, "on_each_pair's_order": {"agree": 2, "disagree": 0, "too_close_to_tell": 1}, "mean_difference": -0.0633, "mean_absolute_difference_as_percent_of_the_mean_size": 1.0, "mean_absolute_difference_in_changes_between_members_as_percent_of_their_mean_size": 22.7}, "BEEF-vdW against rev-vdW-DF2": {"on_each_member's_sign": {"agree": 3, "disagree": 0}, "on_each_pair's_order": {"agree": 2, "disagree": 0, "too_close_to_tell": 1}, "mean_difference": -0.197, "mean_absolute_difference_as_percent_of_the_mean_size": 3.0, "mean_absolute_difference_in_changes_between_members_as_percent_of_their_mean_size": 15.9}, "r²SCAN+rVV10 against rev-vdW-DF2": {"on_each_member's_sign": {"agree": 3, "disagree": 0}, "on_each_pair's_order": {"agree": 2, "disagree": 0, "too_close_to_tell": 1}, "mean_difference": 0.0767, "mean_absolute_difference_as_percent_of_the_mean_size": 1.2, "mean_absolute_difference_in_changes_between_members_as_percent_of_their_mean_size": 4.5}}}, {"quantity": "the deep state's energy over that on the face, in eV", "methods_and_checks": ["Plane-wave PAW DFT in VASP 6.6.1, with its usual datasets at 450 eV. rev-vdW-DF2 made the structures, from the proposals of the learned potential PET-MAD. RPBE, BEEF-vdW and r²SCAN+rVV10 are single points on those, with all lengths scaled to each one's own lattice. The face is an ideal one, in a small cell with no other defect, and energies are electronic unless they say otherwise. The shallow zone is the first 2 to 3 Å under the face, and the deep one the next as many. The values are for one atom going under, while any others stay on the face. Our check against measurements, mostly quoted ones, had only lone atoms in pure metals, with no halogen and only two on a lattice site. It added the interstitials' zero-point energies. For the deepest H's energy against the enthalpy of solution in the bulk, in 14 cases (H), rev-vdW-DF2 was off by a mean 0.11 eV (24% of their mean size), and by 21% in the changes between them, which met our mark. The first figure is 42% in RPBE, 52% in BEEF-vdW and 23% in r²SCAN+rVV10. For the face's state against the deepest, beside the enthalpy of segregation, in 15 cases (C, S, Si and H), rev-vdW-DF2 was off by a mean 0.29 eV (23% of their mean size), and by 56% in the changes between them, which missed our mark. The first figure is 25% in RPBE, 25% in BEEF-vdW and 30% in r²SCAN+rVV10. Those on a lattice site were off by 0.70 eV (50%) and 0.75 eV (79%), against measurements that we had marked beforehand as weak. For the barriers against measured ones, most of which are of diffusion in the bulk and were set beside the inner hop's, in 15 cases (C, H, N and O), rev-vdW-DF2 was off by a mean 0.24 eV (18% of their mean size), and by 34% in the changes between them, which missed our mark. The first figure is 17% in RPBE, 19% in BEEF-vdW and 19% in r²SCAN+rVV10."], "members": [{"member": "1.5 on each nm²", "note": "The deep state isn't the lowest that was found. A structure with one of the film's atoms moved by over 1.5 Å lies 0.44 eV lower, in rev-vdW-DF2 on the structures' mesh, and such structures weren't sought for themselves.", "rev-vdW-DF2": 6.26, "RPBE": 6.26, "BEEF-vdW": 6.17, "r²SCAN+rVV10": 6.28}, {"member": "4.5 on each nm²", "note": "The state on the face isn't the lowest that was found. A structure with a further guest on another site lies 0.04 eV lower, in rev-vdW-DF2 on the structures' mesh, and such structures weren't sought for themselves. The top before the shallow state has a minimum on its inner side that lies 0.12 eV under that side's state, so the barrier from there is that much higher.", "rev-vdW-DF2": 6.29, "RPBE": 6.22, "BEEF-vdW": 6.14, "r²SCAN+rVV10": 6.32}, {"member": "10.6 on each nm²", "note": "The shallow and deep states lie at nearly one depth, on either side of the zones' boundary. The top before the deep state has a minimum on its outer side that lies 0.20 eV under that side's state, so the barrier from there is that much higher.", "rev-vdW-DF2": 5.66, "RPBE": 5.45, "BEEF-vdW": 5.38, "r²SCAN+rVV10": 5.75}], "agreement": {"margin": 0.05, "all methods": {"on_each_member's_sign": {"agree": 3, "disagree": 0}, "on_each_pair's_order": {"agree": 2, "disagree": 0, "too_close_to_tell": 1}}, "RPBE against rev-vdW-DF2": {"on_each_member's_sign": {"agree": 3, "disagree": 0}, "on_each_pair's_order": {"agree": 2, "disagree": 0, "too_close_to_tell": 1}, "mean_difference": -0.0933, "mean_absolute_difference_as_percent_of_the_mean_size": 1.5, "mean_absolute_difference_in_changes_between_members_as_percent_of_their_mean_size": 33.3}, "BEEF-vdW against rev-vdW-DF2": {"on_each_member's_sign": {"agree": 3, "disagree": 0}, "on_each_pair's_order": {"agree": 2, "disagree": 0, "too_close_to_tell": 1}, "mean_difference": -0.173, "mean_absolute_difference_as_percent_of_the_mean_size": 2.9, "mean_absolute_difference_in_changes_between_members_as_percent_of_their_mean_size": 30.2}, "r²SCAN+rVV10 against rev-vdW-DF2": {"on_each_member's_sign": {"agree": 3, "disagree": 0}, "on_each_pair's_order": {"agree": 2, "disagree": 0, "too_close_to_tell": 1}, "mean_difference": 0.0467, "mean_absolute_difference_as_percent_of_the_mean_size": 0.8, "mean_absolute_difference_in_changes_between_members_as_percent_of_their_mean_size": 11.1}}}]}